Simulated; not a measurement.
{"formula": "NaCdVO4", "space_group": "Cmcm", "property": "large polarons", "method": {"name": "r²SCAN, by Fröhlich's model and Feynman's solution of it, from the band masses, the Born charges and the vibrations at Γ", "program": "dft", "known_error": "In our tests on six simple semiconductors and halides, the electrons' coupling lay within 20% of the value that follows from measurements in five (listed by Devreese, arXiv:cond-mat/0004497) and was half of it in CuCl (whose measured phonon we took from memory), and holes, edges of d or f bands and compounds of Pb, Bi or Po weren't tested."}, "notes": ["Masses are in electron masses, at the polar phonons' energy from each band edge, and α is the Fröhlich coupling. The model leaves out short-range forces, which can trap a carrier whatever its α.", "Here k is in the reciprocal vectors of the cell that is given.", "The remaining notes are on the crystal's structure and ground state.", "In a chromate or an alkali metal's vanadate, the gap in r²SCAN can be too wide, as four were by 15 to 23% in our tests."], "caution": "The crystal's structure or ground state is in some doubt; see the notes after the results.", "structure": {"cell": {"a": 5.828, "b": 9.129, "c": 7.034}, "sites": [["Na", "4c", 0, 0.3174, 0.25], ["Cd", "4a", 0, 0, 0], ["V", "4c", 0, 0.6498, 0.25], ["O", "8f", 0, 0.2423, 0.5562], ["O", "8g", 0.242, 0.5373, 0.25]], "relaxed_in": "r²SCAN", "starting_structure": "a calculated one from the Materials Project"}, "values": {"electron_frohlich_coupling": 7.07, "electron_polaron_binding_meV": null, "electron_polaron_mass_m_e": null, "hole_frohlich_coupling": 4.94, "hole_polaron_binding_meV": 213, "hole_polaron_mass_m_e": 6.5, "mean_longitudinal_polar_phonon_meV": 40}, "ground_state": {"method": "r²SCAN", "program": "dft", "energy_above_hull_meV_per_atom": 0, "magnetic_order": "none"}, "notes_on_the_results": {"notes": ["ε∞ is 3.63 and ε₀ is 14.1, and 1/ε∞ − 1/ε₀, as a mean over directions, is 0.194. The longitudinal polar modes that screen most lie between 11 and 117 meV. One mean stands for them only roughly.", "Electrons, at the zone-boundary point k = (0, 1, 0): the conductivity mass is 2.7, and α uses ⟨√m⟩² = 3.1. Summed over the polar modes, α is 7.07, and with a mean phonon of 40 meV the length √(ħ/2mω) is 5.5 Å. The polaron is bound by 326 meV, and its mass is 99. With the band's anisotropy, the coupling is taken to add to the polaron's mass as α = 8.20 would in a round band. By direction and band, the masses run from about 1.4 to 6.3 or more, so one mass stands for them only roughly. The polaron's binding and mass count as no value, since so strongly coupled a carrier may well trap itself and hop, which a large polaron's model doesn't describe.", "Holes, at the zone-boundary point k = (0, 1, 0): the conductivity mass is 1.6, and α uses ⟨√m⟩² = 1.6. Summed over the polar modes, α is 4.94, and with a mean phonon of 40 meV the length √(ħ/2mω) is 7.7 Å. The polaron is bound by 213 meV, and its mass is 6.5.", "The remaining notes are on the crystal's structure and ground state.", "Learned potentials relaxed some other structures of this formula and put them higher, and DFT didn't calculate them, so one may still be lower."]}, "run_times": {"this_property": ["r²SCAN DFPT Γ-point phonons, permittivity and Born charges with their ground state (14 atoms, 48 k-points, further k-points of its own for the field's response): 21 s on 16 vCPUs (Intel Xeon).", "r²SCAN single point with band energies (14 atoms, 48 k-points, bands at 56 k-points): 21 s on 4 vCPUs (AMD EPYC).", "Together these used 7.0 vCPU-minutes."]}}